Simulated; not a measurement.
{"title": "C₂H₅* + H* → C₂H₆(g), at two bonded surface atoms (Ga–C₂H₅ and As–H) on GaAs(110)", "sort": "recombinative desorption", "process": "epitaxy on GaAs from the vapour, or its doping, pretreatment or contamination", "equation": "C₂H₅* + H* → C₂H₆(g)", "surface": "GaAs(110): unreconstructed, and the face of cleavage rather than the usual one of growth. It is clean but for the reacting site. The site is two bonded surface atoms (Ga and As), of which the first bears C₂H₅ and the second H. In the equation, * marks a group on the surface.", "series": [{"series": "recombinative desorption, as the reaction changes (crystal: GaAs; face: (110); cover of the other sites: none; site: two bonded surface atoms)", "what_changes": "the reaction", "here": "C₂H₅* + H* → C₂H₆(g), at two bonded surface atoms (Ga–C₂H₅ and As–H)"}, {"series": "recombinative desorption, as the crystal changes (reaction: C₂H₅* + H* → C₂H₆(g); face: (110); cover of the other sites: none; site: two bonded surface atoms)", "what_changes": "the crystal", "here": "GaAs, at two bonded surface atoms (Ga–C₂H₅ and As–H)"}, {"series": "recombinative desorption, as the face changes (reaction: C₂H₅* + H* → C₂H₆(g); crystal: GaAs; cover of the other sites: none)", "what_changes": "the face", "here": "(110), at two bonded surface atoms (Ga–C₂H₅ and As–H)"}, {"series": "recombinative desorption, as the site changes (reaction: C₂H₅* + H* → C₂H₆(g); crystal: GaAs; face: (110); cover of the other sites: none)", "what_changes": "the site", "here": "at two bonded surface atoms (Ga–C₂H₅ and As–H)"}], "method": {"slab": "The slab has 5 atomic layers, and was built at the bulk's r²SCAN+rVV10 lattice constants. Its lowest layer is held, as is the underside's ending of H. The top's reconstruction and cover were chosen, and weren't tested against others. For this record DFT relaxed all but the 24 held atoms of the slab's 80 (Ga₃₀As₃₀C₂H₁₈), in a periodic cell of 11.98 by 11.30 Å at 90° (1.35 nm²) that is 27.5 Å high.", "dft": "Plane-wave PAW DFT in our DFT code, with a cutoff of 510 eV (around which the plane waves fade out), a 2×2 mesh of k-points shifted from Γ by 0.5 and 0.5 of a step, Gaussian smearing of 0.02 eV and a dipole correction. Each gas is one molecule in a box, at the same cutoff. Structures were converged on r²SCAN+rVV10's own forces, to 0.03 eV/Å unless a doubt says otherwise, by our optimiser, in which a learned potential only chooses the next point. Each energy is then a single point with a search for lower electronic states, magnetic ones included. The values in HSE06-D3(BJ), rev-vdW-DF2, RPBE and ωB97M-V are such single points on r²SCAN+rVV10's structures, and not those methods' own minima or saddles. RPBE has no dispersion term, so can put a state that dispersion binds, as it does a large adsorbed molecule, far too high.", "search": "Paths were searched with the potential PET-MAD (PET-MAD-S 1.6, learned from r²SCAN without spin), with D3(BJ) added. From 1 choice of reacting atoms it relaxed 109 poses with the bonds half made, tried to climb from 15 of them to saddles, and drove the bonds from 10 other starts, and found 7 paths, repeats included. 2 of the lowest paths were then tried in DFT. The record gives one that runs downhill from the gas if there is one, and otherwise the lowest, preferring those without side reactions. Each saddle has a negative curvature in DFT, and was followed down on both sides. A lower path, or another reaction altogether, may exist.", "zero_point_terms": "They are harmonic, from the vibrations of 14 atoms at and around the reacting bonds, with all the others held. Each is for r²SCAN+rVV10's own states, and needn't suit a method whose value is between others.", "warnings": "The optimiser's points go through the program's interface for dynamics, which can warn of a trajectory's energy whenever the search jumps to an unrelated structure. A real change of electronic state at a given structure shows against its single point, and is then listed as a doubt."}, "known_errors": ["This sort of step missed our check against measurements. Against 6 measured barriers to the desorption of H₂ from Si, Ge and diamond, and of HCl and HBr from Ge, with zero-point terms added and the lowest of our mechanisms for each, r²SCAN+rVV10 was off by 0.33 eV on average (15% of their mean size), and too high in 4. On the same structures the error was 0.34 eV (15%) in HSE06-D3(BJ), 0.43 eV (19%) in rev-vdW-DF2, 0.49 eV (21%) in RPBE. Of 8 differences over 0.3 eV between those cases, r²SCAN+rVV10 had the right sign in 8, and was off by 0.63 eV (39%) on average. Most of the references rest on desorption peaks with an assumed prefactor, and are uncertain by about 15%. The largest misses, on diamond, are each for one mechanism. ", "In 94 random steps of this kind, a second search with two to four times the tries found a path more than 0.1 eV lower, or one with no barrier, in 6, where barriers averaged 1.0 eV. Six slower ones hadn't ended, and neither search can find a mechanism that wasn't among its routes.", "On our structures, mostly of non-metals, VASP's single points repeated 133 of r²SCAN+rVV10's barriers to 0.008 eV on average (1% of their mean size), and 159 reaction energies to 0.012 eV (1%). A finer k-mesh moved such values by under 0.01 eV on average (under 1%), and by 0.17 eV at most.", "Energies are electronic ones, extrapolated to no smearing, with no zero-point, thermal or entropy terms and no spin–orbit coupling. They hold for this slab and coverage, and the slab's size wasn't varied for this case."], "doubts": ["Some of these results are doubtful; see the notes after them."], "reacting_bonds": {"site_and_mechanism": "the two groups join and leave", "bonds_to_form": ["C74–H73"], "bonds_to_break": ["Ga5–C74", "As2–H73"]}, "outcome": "One saddle was found on the path.", "values": [{"quantity": "barrier", "definition": "The energy of the saddle less that of the surface before the step. The path itself starts 0.50 eV above the latter, and no barrier between those two was calculated.", "eV": {"r²SCAN+rVV10": 1.47, "HSE06-D3(BJ)": 1.55, "rev-vdW-DF2": 1.39, "RPBE": 1.44, "ωB97M-V": 1.74}, "agreement": "The slab's 4 methods with dispersion span 0.35 eV, or 24% of r²SCAN+rVV10's value.", "zero_point_term_to_add_eV": {"r²SCAN+rVV10": -0.07}}, {"quantity": "reverse barrier", "definition": "The energy of the saddle less that of the path's end.", "eV": {"r²SCAN+rVV10": 1.86, "HSE06-D3(BJ)": 1.93, "rev-vdW-DF2": 1.86, "RPBE": 2.02, "ωB97M-V": 2.12}, "agreement": "The slab's 4 methods with dispersion span 0.26 eV, or 14% of r²SCAN+rVV10's value.", "zero_point_term_to_add_eV": {"r²SCAN+rVV10": -0.15}}, {"quantity": "reaction energy", "definition": "The energy of the products apart less that of the surface before the step. It's negative where the step releases energy. The surface after is the lowest of 2 relaxed forms.", "eV": {"r²SCAN+rVV10": -0.13, "HSE06-D3(BJ)": -0.06, "rev-vdW-DF2": -0.26, "RPBE": -0.77, "ωB97M-V": -0.07}, "agreement": "The slab's 4 methods with dispersion agree on the sign, and span 0.20 eV, or 154% of r²SCAN+rVV10's value. RPBE, without dispersion, has the same sign as r²SCAN+rVV10.", "zero_point_term_to_add_eV": {"r²SCAN+rVV10": 0.06}}, {"quantity": "reaction energy before anything leaves", "definition": "The energy of the path's end less that of the surface before the step.", "eV": {"r²SCAN+rVV10": -0.39, "HSE06-D3(BJ)": -0.38, "rev-vdW-DF2": -0.47, "RPBE": -0.58, "ωB97M-V": -0.38}, "agreement": "The slab's 4 methods with dispersion agree on the sign, and span 0.09 eV, or 23% of r²SCAN+rVV10's value. RPBE, without dispersion, has the same sign as r²SCAN+rVV10.", "zero_point_term_to_add_eV": {"r²SCAN+rVV10": 0.08}}, {"quantity": "desorption energy of what leaves", "definition": "The energy of the products apart less that of the path's end. It includes the surface's relaxation afterwards, and no barrier to it was searched for.", "eV": {"r²SCAN+rVV10": 0.26, "HSE06-D3(BJ)": 0.32, "rev-vdW-DF2": 0.21, "RPBE": -0.19, "ωB97M-V": 0.31}, "agreement": "The slab's 4 methods with dispersion agree on the sign, and span 0.11 eV, or 42% of r²SCAN+rVV10's value. RPBE, without dispersion, has the opposite sign to r²SCAN+rVV10.", "zero_point_term_to_add_eV": {"r²SCAN+rVV10": -0.02}}], "rate_constants": {"about": "log₁₀ of rates in s⁻¹ over one saddle at one site, by harmonic transition-state theory. Each takes its method's energies, and r²SCAN+rVV10's quantum vibrations of the atoms that the zero-point terms cover, with those under 50 cm⁻¹ raised to that. The spread is that of the methods with dispersion. It isn't the whole error, since tunnelling, other paths, anharmonic motion and the other atoms' entropy are left out. None is given where a barrier is too low for the theory, or from a molecule that the method binds by under 3kT. They haven't been checked against measurements, and aren't rates of growth or etching.", "tables": [{"of": "From the surface before the step over the saddle.", "rates": [{"celsius": 400, "log10_per_second": {"r²SCAN+rVV10": 2.3, "HSE06-D3(BJ)": 1.7, "rev-vdW-DF2": 2.9, "RPBE": 2.6, "ωB97M-V": 0.3}, "spread_in_decades": 2.6}, {"celsius": 550, "log10_per_second": {"r²SCAN+rVV10": 4.3, "HSE06-D3(BJ)": 3.8, "rev-vdW-DF2": 4.8, "RPBE": 4.5, "ωB97M-V": 2.6}, "spread_in_decades": 2.2}, {"celsius": 700, "log10_per_second": {"r²SCAN+rVV10": 5.6, "HSE06-D3(BJ)": 5.2, "rev-vdW-DF2": 6.1, "RPBE": 5.8, "ωB97M-V": 4.2}, "spread_in_decades": 1.9}]}, {"of": "Backwards from the path's end over the saddle. The molecule can desorb instead, so this doesn't rank gases by how readily they react.", "rates": [{"celsius": 400, "log10_per_second": {"r²SCAN+rVV10": -1.3, "HSE06-D3(BJ)": -1.8, "rev-vdW-DF2": -1.3, "RPBE": null, "ωB97M-V": -3.3}, "spread_in_decades": 2.0}, {"celsius": 550, "log10_per_second": {"r²SCAN+rVV10": 1.0, "HSE06-D3(BJ)": 0.6, "rev-vdW-DF2": null, "RPBE": null, "ωB97M-V": -0.5}}, {"celsius": 700, "log10_per_second": {"r²SCAN+rVV10": null, "HSE06-D3(BJ)": 2.3, "rev-vdW-DF2": null, "RPBE": null, "ωB97M-V": 1.3}}]}]}, "states": {"about": "All of these are r²SCAN+rVV10's, unless a key names another method. An atom's number is its place in the cell, and a bonded neighbour is any atom within about 1.3 times the sum of the covalent radii, which at a saddle can be a mere contact. Energies count from the surface before the step, with any arriving gas far away. An imaginary wavenumber is from DFT's curvature along a direction that the optimiser's model gave, so its size is a lower limit. A slab's gap and edges are those of the whole thin slab at its k-points, surface states and underside included, so they aren't the material's own. Those points omit Γ, so they can overstate even the slab's gap, and serve only to compare states. Where a molecule has no bound empty level, its LUMO is a state of its box. The dipole is the whole cell's, and is positive where its positive end is on top.", "in_order": [{"state": "the surface before the step", "is": "a minimum", "energy_eV": 0.0, "lengths_Å": {"C74–H73": 4.09, "Ga5–C74": 1.98, "As2–H73": 1.51}, "bonded_neighbours_Å": {"As2": "H73 1.51, Ga4 2.43, Ga14 2.46, Ga5 2.57", "Ga5": "C74 1.98, As3 2.45, As17 2.47, As2 2.57", "H73": "As2 1.51", "C74": "H80 1.09, H79 1.09, C75 1.53, Ga5 1.98"}, "bader_charges_e": {"As2": -0.3, "Ga5": 0.92, "H73": -0.22, "C74": -0.34}, "gap_eV": {"r²SCAN+rVV10": 1.78, "HSE06-D3(BJ)": 2.18}, "band_edges_from_the_vacuum_eV": {"r²SCAN+rVV10": {"highest_filled": -5.32, "lowest_empty": -3.54}, "HSE06-D3(BJ)": {"highest_filled": -5.52, "lowest_empty": -3.34}}, "dipole_e_Å": -0.01}, {"state": "the path's start", "is": "a minimum", "energy_eV": 0.5, "lengths_Å": {"C74–H73": 3.13, "Ga5–C74": 1.97, "As2–H73": 1.55}}, {"state": "the saddle", "is": "a saddle", "energy_eV": 1.47, "lengths_Å": {"C74–H73": 1.61, "Ga5–C74": 2.15, "As2–H73": 1.83}, "angles_deg": {"Ga5–C74–H73": 52, "As2–H73–C74": 164}, "imaginary_wavenumber_per_cm": 1105, "bonded_neighbours_Å": {"As2": "H73 1.83, Ga4 2.41, Ga14 2.46, Ga5 2.80", "Ga5": "H73 1.70, C74 2.15, As3 2.40, As17 2.40, As2 2.80", "H73": "Ga5 1.70, As2 1.83", "C74": "H80 1.09, H79 1.10, C75 1.52, Ga5 2.15"}, "bader_charges_e": {"As2": -0.56, "Ga5": 0.85, "H73": -0.02, "C74": -0.34}, "gap_eV": {"r²SCAN+rVV10": 1.78, "HSE06-D3(BJ)": 2.17}, "dipole_e_Å": 0.04}, {"state": "the path's end", "is": "a minimum", "energy_eV": -0.39, "lengths_Å": {"C74–H73": 1.09, "Ga5–C74": 3.17, "As2–H73": 3.4}, "bonded_neighbours_Å": {"As2": "Ga4 2.42, Ga5 2.42, Ga14 2.47", "Ga5": "As17 2.41, As2 2.42, As3 2.42", "H73": "C74 1.09", "C74": "H80 1.09, H73 1.09, H79 1.10, C75 1.52"}, "bader_charges_e": {"As2": -0.63, "Ga5": 0.7, "H73": -0.01, "C74": 0.03}, "gap_eV": {"r²SCAN+rVV10": 1.75, "HSE06-D3(BJ)": 2.13}, "dipole_e_Å": 0.0}, {"state": "the surface after the step", "is": "a minimum", "bonded_neighbours_Å": {"As2": "Ga5 2.42, Ga4 2.42, Ga14 2.47", "Ga5": "As17 2.41, As2 2.42, As3 2.42"}, "bader_charges_e": {"As2": -0.63, "Ga5": 0.68}, "gap_eV": {"r²SCAN+rVV10": 1.73, "HSE06-D3(BJ)": 2.12}, "band_edges_from_the_vacuum_eV": {"r²SCAN+rVV10": {"highest_filled": -5.48, "lowest_empty": -3.75}, "HSE06-D3(BJ)": {"highest_filled": -5.65, "lowest_empty": -3.54}}, "dipole_e_Å": -0.12}, {"state": "the leaving gas", "is": "a molecule of C₂H₆", "lengths_Å": {"C74–H73": 1.09}, "bonded_neighbours_Å": {"H73": "C74 1.09", "C74": "H80 1.09, H79 1.09, H73 1.09, C75 1.52"}, "bader_charges_e": {"H73": -0.02, "C74": 0.06}, "homo_lumo_gap_eV": {"r²SCAN+rVV10": 8.37, "HSE06-D3(BJ)": 8.78}}]}, "structures": {"about": "Positions in Å of the reacting groups and the atoms that hold them, with the vacuum along +z. The slab is periodic in its plane, so two bonded atoms may be printed a cell apart. The minima and saddles are r²SCAN+rVV10's.", "the path's start": "As2 3.91 1.18 15.39; As3 7.99 1.13 15.51; Ga4 1.87 2.32 14.80; Ga5 6.41 2.95 15.37; Ga14 3.95 -0.10 13.28; As17 6.04 4.16 13.27; H73 4.66 2.29 14.61; C74 5.87 3.80 17.07; C75 6.03 2.89 18.27; H76 5.73 3.39 19.19; H77 5.41 1.99 18.18; H78 7.06 2.56 18.40; H79 6.49 4.70 17.17; H80 4.84 4.15 16.95", "the saddle": "As2 3.92 1.09 15.52; As3 8.01 1.09 15.50; Ga4 1.95 2.30 14.84; Ga5 6.22 2.63 15.07; Ga14 4.02 -0.01 13.32; As17 5.98 4.15 13.23; H73 4.83 2.58 16.06; C74 5.70 3.65 16.88; C75 6.04 2.88 18.15; H76 5.93 3.52 19.03; H77 5.39 2.02 18.27; H78 7.07 2.52 18.13; H79 6.42 4.46 16.68; H80 4.73 4.16 16.93", "the path's end": "As2 3.99 1.15 15.49; As3 7.99 1.14 15.49; Ga4 2.00 2.34 14.82; Ga5 5.99 2.36 14.85; Ga14 3.99 -0.05 13.33; As17 5.99 4.17 13.25; H73 4.80 3.96 17.22; C74 5.84 4.00 17.56; C75 6.17 2.89 18.54; H76 7.22 2.92 18.84; H77 5.56 2.97 19.43; H78 5.99 1.90 18.10; H79 6.49 3.97 16.67; H80 6.00 4.99 17.99"}, "notes_on_the_results": {"doubts": ["The path's start lies 0.50 eV above the surface before the step. No path up to it was converged, so a higher saddle may lie there."]}, "run_times": ["relaxations with the learned potential PET-MAD and D3(BJ) (80 atoms): 60 s on 8 vCPUs (Intel Xeon).", "search for the step's paths with the learned potential PET-MAD and D3(BJ) (80 atoms): 1,840 s on 16 vCPUs (AMD EPYC).", "r²SCAN+rVV10 relaxation in our DFT code, with the learned potential PET-MAD choosing the steps, 4 runs (72 to 80 atoms): 82 to 263 s each on 16 vCPUs (AMD EPYC, AMD EPYC 9755, Intel Xeon).", "r²SCAN+rVV10 single point in our DFT code, with a search for lower electronic states, 8 runs (72 to 80 atoms): 148 to 364 s each on 16 vCPUs (AMD EPYC, AMD EPYC 9755, Intel Xeon, Intel Xeon 6975P-C).", "r²SCAN+rVV10 search for saddles and their ends in our DFT code, with the learned potential PET-MAD choosing the steps (80 atoms): 1,183 s on 16 vCPUs (Intel Xeon).", "r²SCAN+rVV10 relaxation of a molecule in our DFT code, with the learned potential PET-MAD choosing the steps (8 atoms): 36 s on 8 vCPUs (AMD EPYC).", "r²SCAN+rVV10 single point of a molecule in our DFT code, with a search for lower electronic states (8 atoms): 17 s on 8 vCPUs (AMD EPYC).", "rev-vdW-DF2 single point of a molecule in our DFT code, with a search for lower electronic states (8 atoms): 16 s on 8 vCPUs (AMD EPYC 9755).", "RPBE single point of a molecule in our DFT code, with a search for lower electronic states (8 atoms): 7 s on 8 vCPUs (AMD EPYC 9755).", "HSE06-D3(BJ) single point of a molecule in our DFT code, with a search for lower electronic states (8 atoms): 19 s on 8 vCPUs (AMD EPYC).", "ωB97M-V single point of a molecule in our DFT code, with a search for lower electronic states (8 atoms): 44 s on 8 vCPUs (AMD EPYC).", "rev-vdW-DF2 single point in our DFT code, with a search for lower electronic states (80 atoms): 152 s on 16 vCPUs (Intel Xeon).", "RPBE single point in our DFT code, with a search for lower electronic states (80 atoms): 119 s on 16 vCPUs (AMD EPYC).", "HSE06-D3(BJ) single point in our DFT code, with a search for lower electronic states (80 atoms): 2,195 s on 16 vCPUs (Intel Xeon).", "ωB97M-V single point in our DFT code, with a search for lower electronic states (80 atoms): 2,747 s on 16 vCPUs (AMD EPYC).", "rev-vdW-DF2 single points on 3 structures in our DFT code, with a search for lower electronic states (80 atoms): 608 s on 16 vCPUs (Intel Xeon Platinum 8488C).", "RPBE single points on 3 structures in our DFT code, with a search for lower electronic states (80 atoms): 311 s on 16 vCPUs (AMD EPYC).", "HSE06-D3(BJ) single points on 3 structures in our DFT code, with a search for lower electronic states (80 atoms): 2,146 s on 16 vCPUs (AMD EPYC).", "ωB97M-V single points on 3 structures in our DFT code, with a search for lower electronic states (80 atoms): 15,815 s on 16 vCPUs (Intel Xeon).", "r²SCAN+rVV10 force constants by finite differences in our DFT code, 4 runs (72 to 80 atoms): 902 to 2,501 s each on 16 vCPUs (AMD EPYC, AMD EPYC 9755, Intel Xeon, Intel Xeon 6975P-C).", "r²SCAN+rVV10 force constants by finite differences in our DFT code (8 atoms): 122 s on 8 vCPUs (AMD EPYC)."]}